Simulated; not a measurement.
{"reaction": "TiCp2Cl2 + H2O → TiCp2Cl(OH) + HCl", "what": "Exchange of Cl in dichlorobis(cyclopentadienyl)titanium with H2O, in the gas", "ligands": {"Cp": "cyclopentadienyl", "OH": "hydroxo"}, "about": "Each species is calculated as one uncharged molecule in vacuum, in its lowest form found, whatever its form in a real solid, liquid or vapour. Molecules are chosen to fill series, and some have never been made.", "series": ["Exchange of Cl in MCp2Cl2 with H2O, in the gas", "Exchange of Cl in TiCp2Cl2 with a co-reactant, in the gas"], "method": {"program": "The DFT code, in Gaussian basis sets, with all electrons and scalar relativity (X2C).", "structures": "Shapes, conformers and spins were searched with the learned potential OrbMol-v2. The lowest few of each spin were then relaxed in PBE0-D3(BJ), which also gave the harmonic vibrations. That used x2c-TZVPPall on C and H, and the energies' basis on other atoms.", "energies": "Single points on those structures, each with a search for lower electronic states, in x2c-TZVPPall (quadruple zeta from K on) with added diffuse functions, and with no counterpoise correction. Open shells are unrestricted, and so is a singlet where that lowers it. Each species has the spin that is lowest in ωB97M-V, which is the main method. ωB97M(2) is a double hybrid.", "CCSD(T)": "On restricted Hartree–Fock orbitals, in x2c-TZVPPall, plus MP2's change on going to x2c-QZVPPall with added diffuse functions. Hf to Hg instead have cc-pwCVTZ-PP and cc-pwCVQZ-PP, with core potentials. The valence is correlated, with any shells just under it, and the rest is frozen. It isn't extrapolated to a complete basis.", "thermal_terms": "An ideal gas at 1 bar, of rigid rotors with PBE0-D3(BJ)'s unscaled harmonic vibrations. The entropy of modes under about 100 cm⁻¹ is damped by Grimme's formula. Only one conformer counts, so entropies and free energies of floppy molecules are rough. All the methods share these terms, and the spin–orbit shift.", "charges_and_bond_orders": "Intrinsic charges and spin populations come from the DFT code's own form of intrinsic atomic orbitals, and bond orders are Wiberg–Mayer indices in similar orbitals.", "spin_orbit_coupling": "Only degenerate radicals' first-order lowering is counted, from their PBE0 orbitals, or for a free atom from the DFT code's built-in PBE atom."}, "check_against_measurements": "This reaction counts as unchecked, as the check had too few cases like it. On 30 measured exchange enthalpies (nearly all the mean, per ligand, of replacing all of a centre's halides, methyls or hydrides with HF or water), ωB97M-V is off by a mean of 5 kJ/mol (11%), and passes the marks that were set beforehand.", "check_of_the_search": "Of 139 random reactions that were searched again, with 2.5 times the effort and other random starts, 0 of 263 species and 2 of 32 saddles came out over 4 kJ/mol lower. The largest fall in a barrier was 41 kJ/mol (13%). The reaction enthalpies moved by a mean of 0.1 kJ/mol (0.04%). That leaves out 1 whose repeat hadn't ended.", "products_less_reactants": {"enthalpy_at_298_K_kJ_per_mol": {"ωB97M-V": 42.0, "PBE0-D3(BJ)": 48.2, "r²SCAN-D4": 37.8, "ωB97M(2)": 48.4, "CCSD(T)": 46.0}, "agreement": "The 5 values agree on its sign. They span 11 kJ/mol, or 25% of ωB97M-V's.", "its_parts_kJ_per_mol": {"ωB97M-V electronic energy": 50.2, "spin–orbit shift": 0.0, "PBE0-D3(BJ) zero-point energy": -7.1, "heating to 298 K": -1.1}, "PBE0-D3(BJ)_entropy_at_298_K_J_per_mol_K": 0, "ωB97M-V_Gibbs_energy_at_1_bar_kJ_per_mol": {"298 K": 42, "500 K": 42, "700 K": 41}, "D3(BJ)_dispersion's_part_of_PBE0's_value_kJ_per_mol": 5.2}, "barrier": {"path": "One step, in the reactant's spin, in which one molecule of the co-reactant binds to the centre, and passes a hydrogen to the leaving ligand's donor atom. No other mechanism was searched, and one may be faster. Any complex of the two reactants isn't calculated here. Where a Lewis acid meets a base such as NH3 or H2O, the barrier from their complex can be higher by 100 kJ/mol or more.", "search": "It's the lowest found in 32 tries with the learned potential OrbMol-v2, refined in PBE0-D3(BJ). Only the potential's own saddle, which lies close by, was followed downhill to both sides.", "check_against_measurements": "This kind of step is unchecked, as the check had no such case. A check on 9 measured activation energies (of β-hydride elimination from alkyls of B, Al and Ga, and of the decay of SiH4, Si2H6 and GeH4) missed its marks, as only 5 gave a saddle in PBE0. With ωB97M-V added for such saddles, 9 of the same cases give one, and ωB97M-V is off by a mean of 10 kJ/mol (6.3%), and most on Si2H6, whose saddle lies under its products. Its changes between like molecules are 83% off, and too few are clear for a verdict.", "from_the_separate_reactants_to_the_saddle_without_tunnelling": {"enthalpy_at_298_K_kJ_per_mol": {"ωB97M-V": 89.1, "PBE0-D3(BJ)": 87.0, "r²SCAN-D4": 77.4, "ωB97M(2)": 90.5, "CCSD(T)": 90.1}, "agreement": "The 5 values agree on its sign. They span 13 kJ/mol, or 15% of ωB97M-V's.", "its_parts_kJ_per_mol": {"ωB97M-V electronic energy": 88.7, "spin–orbit shift": 0.0, "PBE0-D3(BJ) zero-point energy": 6.7, "heating to 298 K": -6.2}, "PBE0-D3(BJ)_entropy_at_298_K_J_per_mol_K": -160, "ωB97M-V_Gibbs_energy_at_1_bar_kJ_per_mol": {"298 K": 137, "500 K": 170, "700 K": 203}, "D3(BJ)_dispersion's_part_of_PBE0's_value_kJ_per_mol": -9.8}, "saddle_in_PBE0-D3(BJ)": {"imaginary_wavenumber_cm⁻¹": 121, "breaking": [{"bond": "O–H", "length_Å": 1.043, "order": 0.57}, {"bond": "Ti–Cl", "length_Å": 3.117, "order": 0.21}], "forming": [{"bond": "Cl–H", "length_Å": 1.742, "order": 0.29}, {"bond": "Ti–O", "length_Å": 2.199, "order": 0.37}], "moving_hydrogen's_intrinsic_charge_e": 0.34, "centre's_intrinsic_charge_e": 1.26, "atoms_Å": "Ti 0.000 0.000 0.000; C 0.118 -0.731 -2.273; C -0.721 0.402 -2.246; C -1.854 0.081 -1.484; C -1.708 -1.233 -1.000; C -0.487 -1.741 -1.510; H 1.081 -0.789 -2.749; H -0.498 1.372 -2.658; H -2.651 0.762 -1.238; H -2.400 -1.753 -0.358; H -0.090 -2.730 -1.357; C 1.742 -0.418 1.625; C 0.594 -0.107 2.354; C -0.368 -1.124 2.116; C 0.196 -2.051 1.237; C 1.487 -1.596 0.888; H 2.636 0.176 1.572; H 0.471 0.766 2.978; H -1.367 -1.173 2.518; H -0.286 -2.946 0.881; H 2.174 -2.070 0.206; Cl 1.948 1.006 -0.832; Cl -0.632 3.037 -0.301; O -1.703 0.927 1.036; H -1.554 1.855 0.585; H -1.547 1.096 1.966"}}, "rates": {"method": "Transition-state theory for this one path, with no tunnelling or recrossing, for a free precursor molecule in 100 Pa of the co-reactant. It's capped where the step or its reverse would outrun the collisions of hard spheres 5 Å across. Where the two bind by over about 90 kJ/mol, most of the precursor can be held as their complex, and reacts more slowly than this. It's the forward rate alone, in the high-pressure limit, so a small molecule at a reactor's pressure can be far slower, and a surface far faster. The rates aren't checked against measurements, and an error of 10 kJ/mol changes one 8-fold at 300 °C. The methods share their entropies, whose error can be tenfold too, and isn't in the spread.", "200 °C": {"log10_of_the_rate_per_s": {"ωB97M-V": -8.3, "PBE0-D3(BJ)": -8.1, "r²SCAN-D4": -7.0, "ωB97M(2)": -8.4, "CCSD(T)": -8.4}, "spread_across_methods_in_powers_of_ten": 1.5, "in_ωB97M-V": {"set_by": "the saddle", "ΔH_kJ_per_mol": 88, "log10_of_the_prefactor_of_exp(−ΔH/RT)_per_s": 1.5}}, "300 °C": {"log10_of_the_rate_per_s": {"ωB97M-V": -6.5, "PBE0-D3(BJ)": -6.3, "r²SCAN-D4": -5.4, "ωB97M(2)": -6.6, "CCSD(T)": -6.6}, "spread_across_methods_in_powers_of_ten": 1.2, "in_ωB97M-V": {"set_by": "the saddle", "ΔH_kJ_per_mol": 89, "log10_of_the_prefactor_of_exp(−ΔH/RT)_per_s": 1.5}}, "400 °C": {"log10_of_the_rate_per_s": {"ωB97M-V": -5.3, "PBE0-D3(BJ)": -5.1, "r²SCAN-D4": -4.4, "ωB97M(2)": -5.4, "CCSD(T)": -5.3}, "spread_across_methods_in_powers_of_ten": 1.0, "in_ωB97M-V": {"set_by": "the saddle", "ΔH_kJ_per_mol": 89, "log10_of_the_prefactor_of_exp(−ΔH/RT)_per_s": 1.6}}}, "species": [{"species": "TiCp2Cl2", "name": "dichlorobis(cyclopentadienyl)titanium", "formula": "C10H10Cl2Ti", "spin": "singlet", "starts_relaxed": {"by the learned potential": 32, "by DFT, until clearly higher": 1}, "in_PBE0-D3(BJ)": {"bonds_to_the_centre": [{"ligand": "Cp", "count": 2, "binds": "by 5 of its 5 possible donor atoms", "distances_Å": {"Ti–C": [2.354, 2.368, 2.379, 2.396, 2.403]}, "sum_of_those_bonds'_orders": 1.38, "ligand's_intrinsic_charge_e": -0.15}, {"ligand": "Cl", "count": 2, "distances_Å": {"Ti–Cl": 2.319}, "bond_order": 0.79, "relaxed_force_constant_N_per_m": 143, "ligand's_intrinsic_charge_e": -0.45}], "angles_degrees": {"Cl–Ti–Cl": [97], "Cl–Ti–Cp": [105, 107], "Cp–Ti–Cp": [131]}, "centre's_charge_e": {"intrinsic": 1.2, "Bader": 1.88}, "dipole_moment_D": 4.92, "highest_filled_level_eV": -6.71, "orbital_gap_eV": 4.3, "zero_point_energy_kJ_per_mol": 457.0, "entropy_at_298_K_J_per_mol_K": 453, "strongest_harmonic_infrared_bands_[cm⁻¹,km/mol]": [[248, 27], [384, 36], [408, 32], [422, 32], [844, 282]], "atoms_Å": "Ti 0.000 0.000 0.000; C -0.469 -0.637 -2.269; C -1.207 0.523 -2.002; C -2.151 0.219 -0.993; C -1.984 -1.125 -0.635; C -0.917 -1.653 -1.403; H 0.352 -0.717 -2.960; H -1.046 1.493 -2.441; H -2.842 0.915 -0.547; H -2.556 -1.659 0.106; H -0.532 -2.659 -1.358; C 1.423 -0.187 1.918; C 0.164 0.208 2.388; C -0.761 -0.807 2.076; C -0.048 -1.864 1.458; C 1.293 -1.474 1.348; H 2.321 0.408 1.931; H -0.072 1.157 2.837; H -1.816 -0.789 2.298; H -0.467 -2.797 1.118; H 2.081 -2.033 0.870; Cl 2.060 0.220 -1.041; Cl -0.360 2.263 0.356"}}, {"species": "H2O", "name": "water", "formula": "H2O", "smiles": "O", "spin": "singlet"}, {"species": "TiCp2Cl(OH)", "name": "chlorobis(cyclopentadienyl)(hydroxo)titanium", "formula": "C10H11ClOTi", "spin": "singlet", "starts_relaxed": {"by the learned potential": 32, "by DFT, until clearly higher": 2}, "in_PBE0-D3(BJ)": {"bonds_to_the_centre": [{"ligand": "Cp", "count": 1, "binds": "by 5 of its 5 possible donor atoms", "distances_Å": {"Ti–C": [2.375, 2.379, 2.384, 2.399, 2.408]}, "sum_of_those_bonds'_orders": 1.31, "ligand's_intrinsic_charge_e": -0.19}, {"ligand": "Cp", "count": 1, "binds": "by 5 of its 5 possible donor atoms", "distances_Å": {"Ti–C": [2.369, 2.395, 2.402, 2.409, 2.413]}, "sum_of_those_bonds'_orders": 1.27, "ligand's_intrinsic_charge_e": -0.23}, {"ligand": "Cl", "count": 1, "distances_Å": {"Ti–Cl": 2.348}, "bond_order": 0.72, "relaxed_force_constant_N_per_m": 132, "ligand's_intrinsic_charge_e": -0.49}, {"ligand": "OH", "count": 1, "distances_Å": {"Ti–O": 1.857}, "bond_order": 0.96, "relaxed_force_constant_N_per_m": 278, "ligand's_intrinsic_charge_e": -0.38}], "angles_degrees": {"Cl–Ti–Cp": [105, 107], "Cl–Ti–O": [97], "Cp–Ti–Cp": [132], "Cp–Ti–O": [103, 109]}, "centre's_charge_e": {"intrinsic": 1.29, "Bader": 1.97}, "dipole_moment_D": 3.82, "highest_filled_level_eV": -6.54, "orbital_gap_eV": 4.84, "zero_point_energy_kJ_per_mol": 488.7, "entropy_at_298_K_J_per_mol_K": 455, "strongest_harmonic_infrared_bands_[cm⁻¹,km/mol]": [[412, 63], [447, 83], [650, 93], [729, 112], [837, 272]], "atoms_Å": "Ti 0.000 0.000 0.000; C -1.021 1.960 -0.881; C 0.197 2.350 -0.278; C 1.248 1.765 -1.004; C 0.686 1.020 -2.060; C -0.711 1.153 -1.990; H -2.012 2.232 -0.555; H 0.301 2.985 0.587; H 2.296 1.818 -0.760; H 1.228 0.392 -2.747; H -1.423 0.668 -2.634; C 0.231 0.727 2.242; C 0.578 -0.637 2.255; C -0.552 -1.381 1.896; C -1.625 -0.476 1.703; C -1.150 0.817 1.935; H 0.892 1.548 2.467; H 1.566 -1.024 2.445; H -0.599 -2.447 1.743; H -2.620 -0.743 1.387; H -1.723 1.727 1.864; Cl -1.308 -1.615 -1.092; O 1.642 -0.818 -0.288; H 1.803 -1.615 0.218"}}, {"species": "HCl", "name": "hydrogen chloride", "formula": "HCl", "smiles": "Cl", "spin": "singlet"}], "run_times": ["search over shapes, conformers and spins, with the learned potential OrbMol-v2, 4 runs (2 to 24 atoms): 9 to 209 s each on 4 vCPUs (AMD EPYC).", "PBE0-D3(BJ) relaxations and vibrations, in the DFT code, 2 runs (23 to 24 atoms): 226 to 468 s each on 16 vCPUs (AMD EPYC).", "single points in four functionals, with PBE0's charges and bond orders, in the DFT code, 3 runs (23 to 26 atoms): 112 to 210 s each on 16 vCPUs (AMD EPYC).", "PBE0-D3(BJ) relaxations and vibrations, in the DFT code, 2 runs (2 to 3 atoms): 4 to 7 s each on 4 vCPUs (AMD EPYC).", "single points in four functionals, with PBE0's charges and bond orders, in the DFT code, 2 runs (2 to 3 atoms): 8 to 13 s each on 4 vCPUs (AMD EPYC).", "CCSD(T) in a triple-zeta basis, and MP2 in a quadruple-zeta one, in the DFT code (23 atoms): 41 s on one H200.", "CCSD(T) in a triple-zeta basis, and MP2 in a quadruple-zeta one, in the DFT code, 2 runs (2 to 3 atoms): 3 s each on 4 vCPUs (AMD EPYC).", "CCSD(T) in a triple-zeta basis, and MP2 in a quadruple-zeta one, in the DFT code, 2 runs (24 to 26 atoms): 53 to 75 s each on one H100.", "search for the saddle point, with the learned potential OrbMol-v2 (26 atoms): 804 s on 4 vCPUs (AMD EPYC).", "PBE0-D3(BJ) saddle search and vibrations, in the DFT code (26 atoms): 211 s on 16 vCPUs (AMD EPYC)."]}